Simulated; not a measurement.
{"formula": "Hf3NiAu2Al3", "space_group": "P-62m", "property": "plasma frequency and Fermi velocity", "method": {"name": "r²SCAN", "program": "The DFT code and BoltzTraP2 26.3.1", "known_error": "In our tests on 28 metals, its plasma frequencies missed the measured ones by 13% in the median and were mostly too high, most of all in the magnets Fe and FeSn, at 1.7 and 2.6 times the measured."}, "notes": ["BoltzTraP2 interpolated the bands from 126 irreducible k-points. The sums over the Fermi surface are at 300 K, without spin–orbit coupling. The plasma frequency is Drude's, unscreened. All electrons are taken to have one mean free path λ, which isn't calculated. Correlations that make electrons heavier are left out."], "structure": {"cell": {"a": 6.689, "c": 4.008}, "sites": [["Hf", "3f", 0.4021, 0, 0], ["Ni", "1a", 0, 0, 0], ["Au", "2d", "1/3", "2/3", 0.5], ["Al", "3g", 0.7638, 0, 0.5]], "relaxed_in": "r²SCAN", "starting_structure": "a calculated one from the Open Quantum Materials Database"}, "values": {"plasma_frequency_eV": 2.62, "rms_fermi_velocity_1e5_m_per_s": 3.7, "resistivity_times_mean_free_path_1e-16_ohm_m2": 28.4, "lowest_plasma_frequency_eV": 1.99, "highest_plasma_frequency_eV": 3.57, "resistivity_times_mean_free_path_along_best_axis_1e-16_ohm_m2": 16.2, "resistivity_times_mean_free_path_along_worst_axis_1e-16_ohm_m2": 45.9}, "ground_state": {"method": "r²SCAN", "program": "dft", "energy_above_hull_meV_per_atom": 0, "magnetic_order": "none"}, "notes_on_the_results": {"notes": ["The plasma frequency is 1.99 eV in the ab plane and 3.57 along c, with a root mean square of 2.62. On their own k-mesh, these sums have 0.33 states per eV and atom at the Fermi level.", "The resistivity times λ is 45.9 × 10⁻¹⁶ Ω m² in the ab plane and 16.2 along c, with a harmonic mean of 28.4."]}, "run_times": {"this_property": ["r²SCAN single point with band energies, 2 runs (9 atoms, 360 k-points): 24 s (bands at 56 k-points) and 34 s (bands at 126 k-points) on 4 vCPUs (AMD EPYC).", "r²SCAN single point with band energies (9 atoms, 360 k-points, bands at 320 k-points): 22 s on 16 vCPUs (AMD EPYC).", "BoltzTraP2, band interpolation and Boltzmann transport, 2 runs (9 atoms, 6 bands): 3 s (56 irreducible k-points) and 4 s (126 irreducible k-points) on 4 vCPUs (AMD EPYC).", "Together these used 10 vCPU-minutes."]}}